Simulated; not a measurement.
{"formula": "Y8AsTe4Se3", "space_group": "R-3m", "property": "optical response and colour of a metal", "method": {"name": "r²SCAN+rVV10", "program": "dft", "known_error": "In our tests on 21 metals, its reflectance near 633 nm missed the measured one by 4 percentage points in the median, but by 19 to 28 in copper, TiN and AuAl₂, and in an earlier test by 38 in VN."}, "notes": ["The spectrum is that of independent particles, without local fields or spin–orbit coupling. The free electrons' damping isn't calculated, but taken as 0.1 eV. The transitions between bands are smeared by 0.1 eV, and their lifetimes, which would smooth peaks and dips, are left out.", "A reflectance is a flat surface's at normal incidence, and the colour is that of its mirror reflection in daylight. They and ε are means over polarisations. The film is free-standing and has that mean ε, and the sunlight is AM1.5G. The sphere is far smaller than the wavelength, and a value for a range is a mean over photon energy. The dip is the lowest clear local minimum from 390 to 750 nm, and its place is only rough.", "The lowest plasmon is taken as the first energy at which ε₁ rises through zero with an ε₂ under 2, or under 5 if that zero is sharp. The strongest peak of energy loss can lie far higher. Over 8 eV ε₁ often grazes zero, so the plasmon can be many eV wide, and another zero could have counted. Its energy hasn't been tested against measurement."], "structure": {"cell": {"a": 8.359, "c": 20.937}, "sites": [["Y", "6c", 0, 0, 0.2614], ["Y", "18h", 0.1642, 0.8358, 0.0717], ["As", "3a", 0, 0, 0], ["Te", "3b", 0, 0, 0.5], ["Te", "9d", 0.5, 0, 0.5], ["Se", "9e", 0.5, 0, 0]], "relaxed_in": "r²SCAN+rVV10", "starting_structure": "a calculated one from the Alexandria database"}, "values": {"unscreened_plasma_energy_of_free_electrons_eV": 3.12, "least_unscreened_plasma_energy_over_polarisations_eV": 2.27, "polarisation_of_plasmon_and_onset": "across c", "lowest_plasmon_eV": 16.31, "interband_onset_eV": null, "reflectance_percent": {"450 nm": 18, "550 nm": 28, "633 nm": 47, "650 nm": 51}, "permittivity_at_633_nm": {"ε1": -2.9, "ε2": 6.5}, "dip_in_reflectance": {"wavelength_nm": 430, "reflectance_percent": 18}, "interband_ε2": {"0.5 eV": 78, "0.75 eV": 22, "1 eV": 8.0, "1.25 eV": 9.5, "1.5 eV": 18, "2 eV": 6.0, "3 eV": 3.3, "5 eV": 8.5}, "plasmonic_quality_−ε1/ε2_at_633_nm": 0.45, "colour_CIELAB": {"L*": 62, "a*": 13, "b*": 21, "C*": 24}, "sunlight_absorbed_by_an_opaque_piece_percent": 50, "daylight_through_a_10_nm_film_percent": 62, "width_of_hyperbolic_range_eV": 0.62, "absorption_of_a_small_sphere_in_water_um2_per_um3": {"400 to 700 nm": 27, "700 to 1350 nm": 10}, "mean_interband_ε2_from_800_to_2500_nm": 21}, "ground_state": {"method": "r²SCAN+rVV10", "program": "dft", "energy_above_hull_meV_per_atom": 27, "magnetic_order": "none"}, "notes_on_the_results": {"notes": ["The free electrons' plasma energy is 3.12 eV (3.5 across c and 2.3 along c). The plasmon is given for light polarised across c, where the crystal conducts best. That polarisation's ε₁ first rises through zero at 2.18 eV, but with an ε₂ of 3.0 that is too damped to count as a plasmon. With such a loss a zero counts only if its width is under a fifth of its energy, and this one's width is 0.74 eV. The lowest zero that is sharp, or has little loss, is the plasmon at 16.31 eV.", "Up to 8 eV, the mean ε₂ of the transitions between bands has local peaks of 18 at 1.5 eV and 8.6 at 5.3 eV. For light polarised across c, the ε₂ of the transitions between bands is already over 1 at 0.3 eV, the lowest energy that is looked at, so no onset is given. A clear window, in which it stays under 1 just above the plasmon, is looked for only where the plasmon lies under 5 eV.", "At 633 nm, by axis, ε is −2.1 + 3.4i across c and −4.5 + 13i along c. Depending on the polarisation, it reflects 44% across c and 55% along c, a contrast of 11 points.", "Between 0.5 and 5 eV, a small sphere of it in water absorbs with its most prominent peak at 1.92 eV, where its cross-section for each volume is 41 μm² per μm³ and ε is −2.5 + 3.5i for the polarisation that absorbs most. The sphere's plasmon needs ε₁ near −3.5 and a small ε₂.", "From 0.73 eV to 1.35 eV the crystal is hyperbolic: ε₁ is negative for one polarisation and positive for another, and in both larger in size than ε₂. The loss matters least at 1.04 eV, where ε is −24 + 9.5i across c and 20 + 5.7i along c. Its lower end is set by the positive ε₁, and just beyond it ε is 5.6 + 6.2i along c. Its upper end is set by the positive ε₁, and just beyond it ε is 28 + 29i along c."]}, "run_times": {"this_property": ["r²SCAN+rVV10 single point with independent-particle optics (16 atoms, 196 k-points, 265 bands, k·p interpolation between the k-points): 2.7 min on 16 vCPUs (Intel Xeon)."]}}